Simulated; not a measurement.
{"material": "amorphous As₄₂Te₅₈", "nominal_atomic_percent": {"As": 42.0, "Te": 58.0}, "how_its_cells_were_made": "A learned potential (a NEP) cooled 6 melts of about 100 atoms (starting temperature 1200 K) at 0.7 K/ps, under 0.3 GPa, and another, PET-MAD, annealed them. VASP, in r²SCAN+rVV10 without spin, then relaxed each glass's atoms and volume at 0 K. The melts were cooled under a load, which was chosen to bring six trial glasses near their measured densities. So fast a quench leaves more disorder than a real glass has, and the composition may really crystallise or unmix.", "cell": "Number 2 of 6. One cell's values scatter about the glass's.", "atoms_in_the_cell": {"As": 42, "Te": 58}, "structure": {"method": "A learned potential's quench, last relaxed in r²SCAN+rVV10 by our DFT code.", "cubic_cell_side_angstrom": 14.706, "positions_angstrom": {"As": [[1.96, 5.44, 1.57], [3.53, 6.68, 13.2], [10.49, 1.09, 6.34], [8.11, 5.57, 2.5], [14.49, 5.69, 2.75], [4.5, 0.94, 8.33], [8.39, 11.91, 12.54], [4.84, 11.48, 3.97], [10.2, 12.21, 4.81], [10.23, 8.99, 11.37], [2.94, 0.25, 10.11], [9.45, 2.36, 2.08], [7.77, 3.34, 3.69], [1.39, 8.95, 10.93], [1.49, 13.3, 3.1], [7.31, 13.37, 7.76], [4.56, 7.0, 3.59], [8.04, 11.16, 5.34], [6.14, 11.93, 11.52], [8.26, 9.84, 3.23], [12.06, 1.61, 12.04], [5.18, 0.26, 3.55], [6.06, 7.42, 7.34], [0.4, 14.47, 1.22], [2.66, 2.52, 11.16], [14.28, 6.22, 6.07], [1.78, 4.98, 13.85], [12.48, 5.01, 1.4], [9.5, 11.18, 10.43], [8.84, 14.27, 11.91], [3.14, 10.7, 11.03], [9.91, 1.49, 8.72], [0.05, 2.02, 2.23], [0.39, 7.05, 8.24], [12.11, 7.42, 6.2], [5.96, 10.07, 2.24], [2.33, 3.09, 2.23], [4.69, 4.77, 4.76], [10.02, 3.95, 9.02], [4.25, 13.11, 2.15], [2.66, 8.29, 5.8], [0.9, 9.28, 7.38]], "Te": [[9.38, 11.68, 1.44], [0.59, 9.03, 13.5], [5.54, 4.98, 12.82], [7.33, 0.72, 13.74], [13.35, 9.77, 6.08], [13.41, 3.93, 7.14], [4.92, 3.8, 10.41], [14.0, 8.28, 2.55], [7.86, 0.76, 5.87], [4.75, 14.43, 13.15], [14.51, 0.69, 12.49], [7.8, 4.4, 7.64], [4.09, 5.62, 7.17], [2.22, 3.9, 4.75], [3.29, 2.01, 13.73], [6.32, 12.24, 0.77], [13.82, 1.3, 5.69], [2.71, 6.71, 10.7], [2.67, 0.59, 4.36], [14.47, 12.88, 11.2], [14.2, 13.29, 4.93], [2.14, 9.39, 1.39], [11.45, 7.52, 3.65], [0.93, 0.58, 8.26], [12.24, 0.64, 9.61], [8.77, 8.42, 13.48], [12.85, 10.5, 9.05], [8.93, 4.31, 0.35], [12.97, 4.57, 10.32], [2.39, 10.37, 4.06], [6.87, 7.48, 4.81], [13.7, 3.06, 0.06], [9.04, 9.38, 7.02], [12.98, 7.69, 9.67], [0.92, 3.45, 8.87], [6.79, 7.81, 10.61], [9.24, 7.25, 9.56], [5.79, 2.22, 1.92], [10.85, 13.22, 7.13], [6.71, 0.4, 9.68], [9.82, 4.39, 5.55], [14.34, 6.43, 13.44], [5.85, 6.29, 1.39], [11.23, 5.25, 12.41], [11.15, 8.23, 0.2], [12.37, 11.05, 11.9], [1.93, 12.09, 12.91], [8.79, 14.08, 3.58], [12.03, 10.89, 1.05], [1.38, 12.65, 7.05], [4.97, 9.86, 12.69], [10.81, 14.57, 13.63], [11.64, 3.35, 3.32], [9.23, 3.52, 11.49], [4.72, 13.26, 7.17], [7.13, 10.68, 9.28], [4.42, 9.53, 7.3], [12.71, 13.85, 2.08]]}}, "density": {"method": "The volume that VASP's r²SCAN+rVV10 gave after the learned potential's quench.", "known_error": "It was about 4% under the measured density in 32 chalcogenide glasses and films.", "g_per_cm3": 5.51}, "thermal_conductivity": {"method": "Calculated by the harmonic theory of Allen and Feldman, in r²SCAN+rVV10 without spin, by our plane-wave PAW DFT code. That relaxed the cell's atoms again at its volume, to 0.003 eV/Å, and found its force constants by perturbation theory, at 300 eV and Γ. They were interpolated to 4×4×4 wavevectors. The long-ranged forces of the Born charges are left out in this cell, where the filled and empty levels at that k-point, which may be a defect's, lie within 0.5 eV, and the levels there are smeared by 0.05 eV. A mode's diffusivity sums its couplings to the others by the heat flux, and we gave that sum's delta function a Gaussian's standard deviation of 0.3 meV, which is four spacings of the lower half of the modes. The modes have Bose–Einstein statistics, and the structure is frozen at every temperature. Anharmonicity, the long free paths of sound waves, any electrons' heat and a film's interfaces are left out.", "known_error": "It usually reads low, and it failed its check on changes. For about 35 chalcogenide glasses and films at room temperature, it gave a median of about 0.75 of the measured value, and 0.6 to 1.15 for eight in ten. Most bulk selenides read about 0.7, as did Ge₂Sb₂Te₅, the best-measured film, while one laboratory's films and two Te-rich glasses mostly read high. It followed the changes among bulk Ge–Ga–Se glasses, but among like tellurides it did worse than assuming none. Other temperatures are unchecked, and many such glasses soften or crystallise below 600 K.", "at_300_k_w_per_m_k": 0.142, "along_x_y_and_z_at_300_k_w_per_m_k": [0.147, 0.14, 0.14], "by_temperature_w_per_m_k": {"100 K": 0.134, "150 K": 0.139, "200 K": 0.141, "250 K": 0.142, "300 K": 0.142, "400 K": 0.143, "500 K": 0.143, "600 K": 0.143}}, "run_times": ["r²SCAN+rVV10 relaxation, perturbation theory and Allen–Feldman sums in our DFT code (100 atoms): 1,084 s on 16 vCPUs (AMD EPYC)."]}